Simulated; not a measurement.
{"formula": "VPd2", "space_group": "Immm", "property": "optical response and colour of a metal", "method": {"name": "r²SCAN", "program": "dft", "known_error": "In our tests on 21 metals, its reflectance near 633 nm missed the measured one by 4 percentage points in the median, but by 19 to 28 in copper, TiN and AuAl₂, and in an earlier test by 38 in VN."}, "notes": ["The spectrum is that of independent particles, without local fields or spin–orbit coupling. The free electrons' damping isn't calculated, but taken as 0.1 eV. The transitions between bands are smeared by 0.1 eV, and their lifetimes, which would smooth peaks and dips, are left out.", "A reflectance is a flat surface's at normal incidence, and the colour is that of its mirror reflection in daylight. They and ε are means over polarisations. The film is free-standing and has that mean ε, and the sunlight is AM1.5G. The sphere is far smaller than the wavelength, and a value for a range is a mean over photon energy. The dip is the lowest clear local minimum from 390 to 750 nm, and its place is only rough.", "These are the figures of the magnetic order that is given, and can change much with that order. The plasma energy and colour can be far off if the moments are false. Its magnetic order, with its orbitals, has less symmetry than the structure, and so adds to any difference between polarisations. Domains, or warmth, would average that part out.", "The lowest plasmon is taken as the first energy at which ε₁ rises through zero with an ε₂ under 2, or under 5 if that zero is sharp. The strongest peak of energy loss can lie far higher. Over 8 eV ε₁ often grazes zero, so the plasmon can be many eV wide, and another zero could have counted. Its energy hasn't been tested against measurement.", "The remaining notes are on the crystal's structure and ground state.", "r²SCAN can give a metal moments that are too large, or that the real one lacks, and can choose the wrong order.", "r²SCAN's large moments on V made several metals' volumes over 5% too large in our tests."], "caution": "The crystal's structure or ground state is in some doubt; see the notes after the results.", "structure": {"cell": {"a": 2.746, "b": 3.805, "c": 8.282}, "sites": [["V", "2a", 0, 0, 0], ["Pd", "4i", 0, 0, 0.3367]], "relaxed_in": "r²SCAN", "starting_structure": "a measured one from the Crystallography Open Database"}, "values": {"unscreened_plasma_energy_of_free_electrons_eV": 3.72, "polarisation_of_plasmon_and_onset": "along a", "lowest_plasmon_eV": 9.65, "interband_onset_eV": null, "reflectance_percent": {"450 nm": 62, "550 nm": 62, "633 nm": 60, "650 nm": 60}, "permittivity_at_633_nm": {"ε1": 4.5, "ε2": 33}, "dip_in_reflectance": {"wavelength_nm": 700, "reflectance_percent": 59}, "interband_ε2": {"0.5 eV": 60, "0.75 eV": 55, "1 eV": 49, "1.25 eV": 40, "1.5 eV": 34, "2 eV": 33, "3 eV": 21, "5 eV": 6.1}, "colour_CIELAB": {"L*": 83, "a*": -2, "b*": -1, "C*": 2}, "sunlight_absorbed_by_an_opaque_piece_percent": 37, "daylight_through_a_10_nm_film_percent": 12, "width_of_hyperbolic_range_eV": null, "absorption_of_a_small_sphere_in_water_um2_per_um3": {"400 to 700 nm": 9.4, "700 to 1350 nm": 3.6}, "mean_interband_ε2_from_800_to_2500_nm": 47}, "ground_state": {"method": "r²SCAN", "program": "dft", "energy_above_hull_meV_per_atom": 0, "magnetic_order": "antiferromagnetic"}, "notes_on_the_results": {"notes": ["The free electrons' plasma energy is 3.72 eV (4.2 along a, 3.7 along b and 3.2 along c). The plasmon is given for light polarised along a, where the crystal conducts best. That polarisation's ε₁ first rises through zero at 0.88 eV, but with an ε₂ of 53 that is too damped to count as a plasmon. The lowest zero that is sharp, or has little loss, is the plasmon at 9.65 eV.", "For light polarised along a, the ε₂ of the transitions between bands is already over 1 at 0.3 eV, the lowest energy that is looked at, so no onset is given. A clear window, in which it stays under 1 just above the plasmon, is looked for only where the plasmon lies under 5 eV.", "At 633 nm, depending on the polarisation, it reflects 59% along a, 61% along b and 59% along c, a contrast of 2 points.", "The absorption of a small sphere of it in water has no strong, clear peak between 0.5 and 5 eV, but rises to 83 μm² per μm³ by 5 eV. The sphere's plasmon needs ε₁ near −3.5 and a small ε₂.", "From 0.41 eV to 1.54 eV, ε₁ is negative for one polarisation and positive for another, and that is the widest of several such stretches. But to count as hyperbolic it has to be larger in size than ε₂ in both, and no such range is 0.05 eV wide. Within that stretch it comes nearest at 0.56 eV, where ε is −18 + 78i along a, 7.9 + 58i along b and 16 + 69i along c.", "The order of its spins splits polarisations that the structure makes alike, so its contrast between polarisations and any hyperbolic range may owe something to that order, and aren't given as values.", "The remaining notes are on the crystal's structure and ground state.", "Learned potentials relaxed some other structures of this formula and put them higher, and DFT didn't calculate them, so one may still be lower.", "In its magnetic order, a distortion strains the crystal by up to 0.3%, which is averaged out in the structure that is given."]}, "run_times": {"this_property": ["r²SCAN single point with independent-particle optics (6 atoms, 972 k-points, 58 empty bands, spin-polarised): 22 min on 16 vCPUs (AMD EPYC)."]}}